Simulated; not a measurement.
{"formula": "Zr2TiPd4As4", "space_group": "Pm", "property": "Bader charges", "method": {"name": "r²SCAN, with Bader's analysis of the density", "program": "our DFT code", "known_error": "In our tests on over 100 crystals, our DFT code's and VASP's mean charges of an element differed by 0.01 e in the median, and by about 0.3 e at most, in perchlorates, where our DFT code's match a calculation with all the electrons."}, "notes": ["Sites are numbered by element in the order of the structure's list, and are given only where an element's atoms differ by 0.05 e or more.", "A Bader charge is not an oxidation state: in a salt it's usually smaller, and in an alloy it also counts how the atoms share the space.", "Our own script averages the atoms' charges, and gives any maximum of the density on a bond between two like atoms of a non-metal or metalloid to those atoms.", "Electrons between the atoms, as in an electride, count as an atom's unless the density has a maximum there."], "values": {"mean_charges_e": {"Zr": 1.71, "Ti": 1.45, "Pd": -0.44, "As": -0.77}, "charges_of_unlike_sites_e": {"Zr1": 1.68, "Zr2": 1.73, "Pd1": -0.39, "Pd2": -0.4, "Pd3": -0.51, "Pd4": -0.48, "As1": -0.58, "As2": -0.73, "As3": -0.97, "As4": -0.81}, "mean_basin_volumes_Å3": {"Zr": 13.9, "Ti": 10.9, "Pd": 18.3, "As": 20.9}}, "structure": {"cell": {"a": 6.546, "b": 3.901, "c": 7.653, "beta": 90.15}, "sites": [["Zr", "1a", 0, 0, 0], ["Zr", "1b", 0.4309, 0.5, 0.4933], ["Ti", "1a", 0.509, 0, 0.868], ["Pd", "1a", 0.112, 0, 0.6219], ["Pd", "1a", 0.5986, 0, 0.2419], ["Pd", "1b", 0.3259, 0.5, 0.1221], ["Pd", "1b", 0.8171, 0.5, 0.7398], ["As", "1a", 0.1891, 0, 0.3062], ["As", "1a", 0.7114, 0, 0.5607], ["As", "1b", 0.23, 0.5, 0.8089], ["As", "1b", 0.7189, 0.5, 0.057]], "relaxed_in": "r²SCAN", "starting_structure": "a calculated one from the Open Quantum Materials Database"}, "ground_state": {"method": "r²SCAN", "program": "our DFT code", "energy_above_hull_meV_per_atom": 6, "magnetic_order": "none"}, "run_times": {"this_property": ["Our DFT code, r²SCAN single point with Bader charges (11 atoms, 450 k-points): 30 s on 16 vCPUs (AMD EPYC)."]}}